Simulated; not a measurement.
{"formula": "NbMn2Ni9", "space_group": "P4/mmm", "property": "Bader charges", "method": {"name": "r²SCAN, with Bader's analysis of the density", "program": "our DFT code", "known_error": "In our tests on over 100 crystals, our DFT code's and VASP's mean charges of an element differed by 0.01 e in the median, and by about 0.3 e at most, in perchlorates, where our DFT code's match a calculation with all the electrons."}, "notes": ["Sites are numbered by element in the order of the structure's list, and are given only where an element's atoms differ by 0.05 e or more.", "A Bader charge is not an oxidation state: in a salt it's usually smaller, and in an alloy it also counts how the atoms share the space.", "Our own script averages the atoms' charges, and gives any maximum of the density on a bond between two like atoms of a non-metal or metalloid to those atoms.", "Electrons between the atoms, as in an electride, count as an atom's unless the density has a maximum there.", "The remaining notes are on the crystal's structure and ground state.", "r²SCAN can give a metal moments that are too large, or that the real one lacks, and can choose the wrong order."], "caution": "The crystal's structure or ground state is in some doubt; see the notes after the results.", "structure": {"cell": {"a": 3.588, "c": 10.734}, "sites": [["Nb", "1a", 0, 0, 0], ["Mn", "2g", 0, 0, 0.3387], ["Ni", "1c", 0.5, 0.5, 0], ["Ni", "2e", 0, 0.5, 0.5], ["Ni", "2h", 0.5, 0.5, 0.334], ["Ni", "4i", 0, 0.5, 0.17]], "relaxed_in": "r²SCAN", "starting_structure": "a calculated one from the Alexandria database"}, "values": {"mean_charges_e": {"Nb": 1.27, "Mn": 0.69, "Ni": -0.29}, "charges_of_unlike_sites_e": {"Ni1": -0.43, "Ni2": -0.23, "Ni3": -0.22, "Ni4": -0.33}, "mean_basin_volumes_Å3": {"Nb": 12.0, "Mn": 10.2, "Ni": 11.8}}, "ground_state": {"method": "r²SCAN", "program": "our DFT code", "energy_above_hull_meV_per_atom": 15, "magnetic_order": "ferromagnetic", "kind_of_order_is_decided_in_this_method": false}, "notes_on_the_results": {"notes": ["The remaining notes are on the crystal's structure and ground state.", "The magnetic order is undecided, since the lowest states are too close to rank with confidence."]}, "run_times": {"this_property": ["Our DFT code, r²SCAN single point with Bader charges (12 atoms, 784 k-points, spin-polarised): 67 s on 16 vCPUs (AMD EPYC)."]}}